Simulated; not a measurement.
{"formula": "CaTiTeO6", "space_group": "P312", "property": "orbital make-up of the electronic states", "method": {"name": "r²SCAN, with Löwdin's projections of the states", "program": "our DFT code", "known_error": "In our tests on 61 crystals, our DFT code and VASP agreed within 0.05 eV on a centre and 1 point on a share nine times in ten, but another choice of orbitals often changes a share by 10 to 60% of itself, and typically moves a centre by 0.1 eV, or by 0.3 for an early metal's d and 0.7 for a metal's p."}, "notes": ["Our DFT code projects the states on free atoms' orbitals, made orthogonal by Löwdin's method, and our own script averages over energy, so counts and shares are approximate.", "A shell's centre is the mean energy of the middle 80% of its filled states, over all its element's atoms, and its marks are the means around their 10% and 90% points. Its count includes its share of the bonds, so a formally empty shell has one too.", "What a shell has below the lowest energy that is counted, as in the 2s bands of N, O and F, is left out, so its count can be short.", "Energies are from the valence-band top, and states are counted down to −12 eV, or −17 for Te 5s. A shell may have gaps between its marks, so its centre is a mean and needn't be a level. Weight in a distant band can pull a mark far out, and the centre too.", "The shares of the highest filled and the lowest empty state are means over any states that are degenerate with them. Those within 0.3 eV can differ, since a flatter band nearby can outweigh that state.", "The rest of the states lies in shells that aren't named, such as most elements' outer s, or in no orbital, as between the atoms. Most metals' empty p shells aren't projected on, so their neighbours' counts and shares take in part of that weight.", "The empty d shell of Ca is projected on for the shares, and not for the counts.", "The d shell of Ca is wide enough to take in part of the neighbours' states, so its weight in the filled states can be too high.", "These states are calculated without spin–orbit coupling, which would split Te 5p.", "The remaining notes are on the crystal's structure and ground state.", "In a wide-gap oxide of Ti, V, Nb, Ta, Mo or W, the gap in r²SCAN is typically 0 to 15% below the measured edge of absorption, by our tests."], "values": {"filled_shells": {"Ti 3d": {"electrons_per_atom": 1.9, "centre_eV": -2.67, "lower_mark_eV": -5.0, "upper_mark_eV": -1.0}, "Te 5s": {"electrons_per_atom": 0.7, "centre_eV": -8.62, "lower_mark_eV": -8.8, "upper_mark_eV": -8.0}, "Te 5p": {"electrons_per_atom": 1.2, "centre_eV": -4.87, "lower_mark_eV": -5.1, "upper_mark_eV": -3.8}, "O 2p": {"electrons_per_atom": 5.0, "centre_eV": -1.91, "lower_mark_eV": -4.7, "upper_mark_eV": -0.4}}, "shares_within_0.3_eV_of_the_valence_band_top_percent": {"O 2p": 96, "Ti 3d": 1, "Ca 3d": 1, "the rest": 1}, "shares_within_0.3_eV_of_the_conduction_band_bottom_percent": {"Ti 3d": 62, "O 2p": 16, "Te 5s": 13, "Ca 3d": 1, "the rest": 8}, "shares_of_the_highest_filled_state_percent": {"O 2p": 97, "Ca 3d": 1, "the rest": 1}, "shares_of_the_lowest_empty_state_percent": {"Ti 3d": 58, "O 2p": 15, "Te 5s": 15, "Ca 3d": 1, "the rest": 11}}, "structure": {"cell": {"a": 5.16, "c": 5.007}, "sites": [["Ca", "1a", 0, 0, 0], ["Ti", "1d", "1/3", "2/3", 0.5], ["Te", "1f", "2/3", "1/3", 0.5], ["O", "6l", 0.3758, 0.0061, 0.7131]], "relaxed_in": "r²SCAN", "starting_structure": "a calculated one, made by putting other elements into a structure from the Materials Project or the Crystallography Open Database and relaxing it with the learned potential PET-OMat"}, "ground_state": {"method": "r²SCAN", "program": "our DFT code", "energy_above_hull_meV_per_atom": 0, "magnetic_order": "none"}, "run_times": {"this_property": ["Our DFT code, r²SCAN single point with density of states, 2 runs (9 atoms, 180 k-points, 1,859-point k-mesh for the density of states): 11 to 12 s each on 16 vCPUs (AMD EPYC).", "Of these, the runs added for the analysis of the shells (methods run: r²SCAN) used 3.2 vCPU-minutes.", "Of these, the runs added for the analysis of the band edges (methods run: r²SCAN) used 2.9 vCPU-minutes.", "A calculation may also rest on runs that weren't added for it."]}}